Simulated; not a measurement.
{"formula": "Ra2MgNpO6", "space_group": "Fm-3m", "property": "effective masses", "method": {"name": "r²SCAN without spin–orbit coupling or phonons, as the bare bands' conductivity masses, averaged over each edge's carriers at 300 K", "program": "The DFT code and BoltzTraP2 26.3.1"}, "notes": ["The distance to the next band is the least at one k-point, among the states within 0.1 eV of the edge.", "The masses are averaged over magnetic domains.", "The moments are held in their order, which a real crystal may have lost at 300 K. Another order, even of nearly the same energy, can halve or double a heavy mass.", "Values are capped at 50 mₑ. A heavier mass is only rough, and the interpolation's noise can make it far too light.", "In reality an actinide's 5f bands are much changed by spin–orbit coupling and by correlation, which are left out, so the figures for any edge that is made of them are only a rough guide.", "The remaining notes are on the crystal's structure and ground state.", "Nearly all the compounds of Ra from which the hull is built are copies of like elements' compounds, so a missing competing phase is likelier than usual.", "A partly filled 5f shell has several states in r²SCAN, and a calculation can end in one that is up to 0.1 eV per atom above the lowest, with another gap and another ranking of the magnetic orders.", "The ground state's moments on neptunium are the spins alone, without the orbital moments that spin–orbit coupling brings. The real moments on neptunium, and their order, may be quite different, or they may vanish.", "r²SCAN puts the filled 5f levels of neptunium too high and the empty ones too low, so the real gap may be much wider than r²SCAN's, as it was by 1.5 to 2 eV in our tests of three dioxides.", "With spin–orbit coupling a gap in r²SCAN is usually too narrow, so it needn't be nearer the real one than the gap without.", "r²SCAN can choose the wrong magnetic order, or give one to a crystal that really has none."], "caution": "Some of these results are doubtful; see the notes after them.", "structure": {"cell": {"a": 8.472}, "sites": [["Ra", "8c", 0.25, 0.25, 0.25], ["Mg", "4a", 0, 0, 0], ["Np", "4b", 0.5, 0.5, 0.5], ["O", "24e", 0.2548, 0, 0]], "relaxed_in": "r²SCAN", "starting_structure": "a guess, made by putting other elements into another crystal's structure, with its cell estimated from like compounds, by learned potentials and a fit to DFT's volumes"}, "values": {"electron_mass_mₑ": 29, "electron_density_of_states_mass_mₑ": 26, "effective_density_of_conduction_states_at_300_K_per_cm3": 3.3e+21, "distance_to_the_next_conduction_band_of_its_spin_eV": 0.0, "hole_mass_mₑ": "over 50", "hole_density_of_states_mass_mₑ": 30, "effective_density_of_valence_states_at_300_K_per_cm3": 4.2e+21, "distance_to_the_next_valence_band_of_its_spin_eV": 0.49}, "ground_state": {"method": "r²SCAN", "program": "dft", "energy_above_hull_meV_per_atom": 0, "magnetic_order": "antiferromagnetic"}, "notes_on_the_results": {"notes": ["Holes: 380 mₑ in all directions. Their density-of-states mass, with all bands and valleys, is 30.2 mₑ. At the edge's own wavevector, the next band of its spin lies 0.54 eV lower. Among the states within 0.1 eV of the edge, that vertical distance falls to about 0.49 eV.", "The gap of these bands, 2.32 eV, is well under HSE06's, 3.98, so their edges may be other states than the real ones, or have other shapes.", "The magnetic cell is twice as large as the crystal's primitive cell. That folds the bands, so the next band can be the same one, brought from another wavevector."], "on_the_method": {"known_error": "We have no test on magnets or on bands as narrow as its electrons' and holes', whose masses depend strongly on the functional, and whose real carriers often hop as small polarons."}}, "run_times": {"this_property": ["r²SCAN single point with band energies, 4 runs (20 atoms, 216 k-points, spin-polarised): from 48 s (bands at 30 k-points) to 3.2 min (bands at 320 k-points) on 16 vCPUs (Intel Xeon), summing to 7.0 min.", "BoltzTraP2, band interpolation and Boltzmann transport (20 atoms, 22 bands, 61 irreducible k-points): 6 s on 4 vCPUs (AMD EPYC).", "Together these used 1.9 vCPU-hours."]}}